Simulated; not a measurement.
{"material": "amorphous SiO₂/largely crystalline HfO₂ with an oxide layer of 75% In and 25% Ca", "family": "dipole layers between amorphous silica and largely crystalline hafnia", "design": {"dopant": "Ca", "codopant": "In", "share": 75}, "added_cations_1e14_per_cm2": {"Ca": 1.81, "In": 5.44}, "method": "Learned potentials made this structure. NEP89 quenched the two films, and PET-MAD relaxed them, and then, with every mass set to 25 u, melted the middle of the stack at 5000 K, held it at 3200 K for 4.5 ps, cooled it to 1400 K in 9 ps and then to 100 K, and relaxed it. r²SCAN at 500 eV (PAW, Γ point, dipole correction) then relaxed it for up to 12 steps, towards 0.12 eV/Å. Atoms tagged 0 stayed where the potentials put them, and those tagged 2 moved as one body. The undoped stacks' and crystalline oxides' values were calculated beforehand in the DFT code, with the same PAW files. A threshold shift is the vacuum step of a blank, which is the same stack with a layer of HfO₂, less this stack's.", "check_against_measurements": "This method missed its check: for six elements, differences between mean shifts were 0.32 V off, where 0.25 was allowed and predicting no change gives 0.44. That supports a large change's direction, and not its size. The other quantities are unchecked. No measured shift was compared for Ca. No measured shift was compared for In.", "limits": "There is no silicon channel, gate metal or fixed charge, and the layer was put at the interface by hand. The potentials have no explicit long-range electrostatics. PET-MAD's energies favour large dipoles more than r²SCAN's do, so it probably exaggerates differences between layers. The slab's free faces can set its gap. The melt's height is fixed by an assumed volume for each oxide, which the added thickness mostly repeats.", "note": "This is one small glass. Its step scatters from glass to glass by 0.6 to 1.2 V, depending on the layer, so only the mean of many is a prediction. A state's shares are as the DFT code divides it among the atoms, and another division would give other shares.", "zero_of_the_shifts": "The blank only adds HfO₂ to HfO₂, which should shift nothing, yet its vacuum step lies 0.26 ± 0.05 V from that of the stack with no layer, for an unknown cause. So the zero of these shifts is unsure by about that much, and those from the blank were mostly more negative than the measured ones.", "threshold_shift_of_all_cells_V": {"mean": -0.485, "standard_error": 0.079, "cells": 127, "mean_from_the_stack_with_no_layer": -0.219}, "r2SCAN": {"vacuum_step_hafnia_less_silica_eV": -0.488, "slab_gap_eV": 2.886, "highest_filled_state_shares": {"O": 0.96, "Si": 0.0, "Hf": 0.04, "Ca": 0.0, "In": 0.0}, "lowest_empty_state_shares": {"O": 0.53, "Si": 0.01, "Hf": 0.09, "Ca": 0.01, "In": 0.36}, "threshold_shift_V": -1.898, "largest_force_left_eV_per_angstrom": 0.095, "dopants": {"Ca": {"effective_coordination_number": 4.13, "oxygen_bond_angstrom": 2.327, "share_of_its_oxygens_on_Si": 0.7, "share_of_its_oxygens_on_Hf": 0.4}, "In": {"effective_coordination_number": 4.51, "oxygen_bond_angstrom": 2.138, "share_of_its_oxygens_on_Si": 0.37, "share_of_its_oxygens_on_Hf": 0.81}}, "Si_O_Si_bridges": 41, "oxygens_on_one_Si": 14, "O_O_bonds": 0}, "structure_from_the_learned_potentials": {"cell_angstrom": [10.5, 10.5, 28.0], "elements": "O Si Si Si O O O Si O O O Si Si O Si O Si Si Si O Si O O Si O O O Si Si O O O O O Si O O Si O O Si O O O O Si O O Si O O O O Si O Si O O O Si Si O O Si O O O O O O O O Hf O O Hf O O O O Hf O O Hf Hf O Hf O O O Hf O Hf O O O O O Hf O Hf O O O Hf O O Hf O O Hf Hf O O Hf O O O O Hf Hf O O O O Hf O Hf O O Hf O O O Hf O O O Hf O Hf O O Hf O Ca In O Ca In O In In O O O O O O In In O O", "tags": "1110001111100100011011100101100111000101100000110010101100000111001000012121221112122112221111122121211122121111212222112211112222121122222211211111111111111111111", "positions_angstrom": [[4.414, 2.586, 12.013], [5.169, 2.776, 13.409], [6.462, 7.257, 9.128], [1.159, 3.825, 5.909], [6.919, 7.622, 5.925], [6.469, 1.469, 6.146], [10.426, 4.135, 9.858], [0.224, 2.79, 10.794], [9.633, 10.192, 12.573], [2.487, 6.025, 13.861], [3.876, 9.554, 11.181], [8.874, 3.632, 6.234], [10.361, 4.846, 8.41], [1.524, 0.141, 13.239], [3.841, 4.795, 5.713], [1.033, 4.197, 7.496], [7.846, 0.888, 6.824], [7.127, 1.088, 9.868], [4.104, 0.075, 9.958], [4.77, 3.497, 5.314], [7.807, 6.572, 11.702], [10.36, 1.405, 10.037], [0.703, 8.049, 12.626], [8.081, 8.376, 6.808], [1.217, 0.791, 8.146], [9.159, 5.663, 11.74], [1.856, 8.238, 7.326], [3.767, 7.122, 13.953], [0.514, 0.014, 9.39], [8.982, 2.022, 6.528], [10.392, 9.069, 8.778], [5.289, 1.475, 14.357], [5.417, 7.981, 10.101], [4.412, 7.391, 12.516], [2.26, 1.358, 7.043], [3.602, 4.779, 7.312], [3.718, 9.927, 8.536], [8.097, 9.721, 12.228], [2.317, 4.683, 5.12], [7.4, 2.597, 10.338], [3.288, 2.71, 10.868], [7.567, 8.204, 8.368], [1.594, 2.268, 5.894], [10.159, 4.002, 5.283], [4.715, 6.122, 5.391], [6.066, 3.047, 6.197], [6.847, 5.826, 12.778], [5.533, 0.79, 9.813], [0.318, 7.854, 7.802], [0.245, 6.421, 8.576], [1.097, 9.838, 10.746], [8.157, 9.908, 6.267], [1.767, 3.145, 11.32], [4.162, 3.597, 8.254], [9.818, 2.866, 12.12], [4.048, 7.931, 11.012], [7.372, 3.883, 5.673], [3.384, 2.216, 7.855], [7.768, 0.681, 8.409], [3.17, 9.232, 7.16], [5.41, 7.195, 6.401], [3.882, 3.813, 9.824], [7.268, 6.273, 10.152], [0.662, 9.653, 12.303], [5.585, 6.609, 7.916], [2.811, 0.039, 6.267], [3.039, 1.259, 10.268], [9.612, 7.793, 6.681], [8.996, 4.578, 7.557], [4.389, 8.449, 6.469], [5.712, 3.369, 7.769], [2.823, 7.12, 10.438], [4.315, 0.087, 22.451], [0.472, 3.564, 17.83], [5.787, 0.088, 21.066], [2.815, 0.125, 18.681], [3.022, 8.844, 22.823], [8.307, 7.086, 20.872], [4.981, 6.738, 14.981], [3.991, 10.396, 16.115], [9.951, 10.157, 16.99], [8.31, 3.587, 20.873], [2.977, 8.411, 14.59], [4.315, 3.587, 22.454], [6.899, 5.34, 21.357], [1.659, 8.898, 19.209], [7.001, 0.468, 15.248], [5.782, 7.088, 21.064], [0.216, 1.837, 22.874], [0.215, 8.838, 22.876], [2.246, 10.358, 15.175], [7.048, 5.346, 19.276], [7.926, 7.113, 18.658], [4.725, 9.859, 18.561], [8.904, 0.766, 18.279], [3.061, 0.088, 20.865], [5.463, 8.836, 22.879], [3.043, 7.469, 17.496], [9.567, 3.587, 22.454], [7.219, 8.885, 19.293], [1.648, 5.342, 21.352], [3.79, 1.92, 18.073], [0.134, 3.895, 14.944], [6.181, 1.505, 16.853], [1.652, 1.839, 21.35], [0.531, 7.09, 21.061], [8.067, 5.534, 15.573], [6.902, 1.837, 21.359], [4.464, 4.502, 18.794], [6.692, 1.985, 19.294], [4.294, 2.258, 16.146], [0.963, 7.154, 18.204], [5.787, 3.588, 21.067], [8.278, 3.637, 17.572], [1.651, 8.84, 21.349], [0.536, 0.089, 21.06], [0.213, 5.339, 22.876], [5.46, 5.339, 22.88], [5.966, 7.074, 17.784], [6.323, 3.718, 18.265], [9.565, 7.088, 22.453], [8.313, 0.081, 20.873], [1.847, 5.529, 19.181], [9.658, 8.398, 17.851], [9.639, 5.993, 18.31], [6.613, 0.142, 18.445], [3.059, 3.59, 20.869], [9.57, 0.085, 22.453], [8.273, 5.34, 22.827], [8.276, 1.84, 22.828], [9.708, 4.765, 16.598], [3.019, 5.344, 22.823], [5.762, 3.954, 16.327], [1.65, 1.78, 19.318], [6.9, 8.838, 21.357], [3.055, 7.097, 20.867], [0.534, 3.59, 21.061], [3.023, 1.84, 22.822], [4.312, 7.09, 22.452], [5.463, 1.837, 22.879], [2.492, 3.565, 18.57], [2.474, 1.878, 15.016], [8.273, 8.837, 22.83], [6.337, 5.181, 14.778], [4.33, 3.888, 14.248], [0.933, 6.36, 11.11], [4.196, 6.516, 18.951], [8.094, 8.126, 11.946], [10.382, 1.784, 14.019], [0.964, 7.44, 14.609], [1.407, 0.214, 17.11], [7.99, 3.85, 11.817], [2.172, 4.146, 14.847], [7.154, 10.096, 13.454], [6.706, 3.368, 13.422], [0.674, 6.338, 16.291], [8.941, 0.769, 15.486], [0.426, 9.282, 15.336], [6.852, 9.525, 16.579], [4.823, 8.492, 16.73], [9.49, 2.647, 18.972], [3.014, 3.891, 16.665], [7.74, 10.476, 10.866]]}, "structure_after_r2SCAN": {"cell_angstrom": [10.5, 10.5, 28.0], "elements": "O Si Si Si O O O Si O O O Si Si O Si O Si Si Si O Si O O Si O O O Si Si O O O O O Si O O Si O O Si O O O O Si O O Si O O O O Si O Si O O O Si Si O O Si O O O O O O O O Hf O O Hf O O O O Hf O O Hf Hf O Hf O O O Hf O Hf O O O O O Hf O Hf O O O Hf O O Hf O O Hf Hf O O Hf O O O O Hf Hf O O O O Hf O Hf O O Hf O O O Hf O O O Hf O Hf O O Hf O Ca In O Ca In O In In O O O O O O In In O O", "tags": "1110001111100100011011100101100111000101100000110010101100000111001000012121221112122112221111122121211122121111212222112211112222121122222211211111111111111111111", "positions_angstrom": [[4.455, 2.6, 12.013], [5.257, 2.804, 13.386], [6.478, 7.248, 9.122], [1.159, 3.825, 5.909], [6.919, 7.622, 5.925], [6.469, 1.469, 6.146], [10.447, 4.108, 9.84], [0.249, 2.783, 10.795], [9.71, 10.199, 12.53], [2.593, 6.043, 13.845], [3.928, 9.564, 11.178], [8.874, 3.632, 6.234], [10.361, 4.846, 8.41], [1.603, 0.15, 13.221], [3.841, 4.795, 5.713], [1.033, 4.197, 7.496], [7.846, 0.888, 6.824], [7.142, 1.113, 9.862], [4.129, 0.082, 9.951], [4.77, 3.497, 5.314], [7.888, 6.598, 11.658], [10.381, 1.391, 10.055], [0.785, 8.057, 12.617], [8.081, 8.376, 6.808], [1.217, 0.791, 8.146], [9.244, 5.698, 11.663], [1.856, 8.238, 7.326], [3.868, 7.135, 13.941], [0.532, 0.007, 9.394], [8.982, 2.022, 6.528], [10.392, 9.069, 8.778], [5.416, 1.507, 14.334], [5.459, 7.999, 10.089], [4.499, 7.393, 12.494], [2.26, 1.358, 7.043], [3.602, 4.779, 7.312], [3.718, 9.927, 8.536], [8.169, 9.735, 12.21], [2.317, 4.683, 5.12], [7.417, 2.632, 10.293], [3.315, 2.712, 10.884], [7.567, 8.204, 8.368], [1.594, 2.268, 5.894], [10.159, 4.002, 5.283], [4.715, 6.122, 5.391], [6.066, 3.047, 6.197], [6.963, 5.866, 12.77], [5.55, 0.804, 9.794], [0.318, 7.854, 7.802], [0.245, 6.421, 8.576], [1.162, 9.829, 10.724], [8.157, 9.908, 6.267], [1.789, 3.134, 11.334], [4.162, 3.597, 8.254], [9.838, 2.879, 12.114], [4.104, 7.944, 11.008], [7.372, 3.883, 5.673], [3.384, 2.216, 7.855], [7.768, 0.681, 8.409], [3.17, 9.232, 7.16], [5.41, 7.195, 6.401], [3.88, 3.818, 9.822], [7.289, 6.261, 10.133], [0.74, 9.658, 12.289], [5.585, 6.609, 7.916], [2.811, 0.039, 6.267], [3.069, 1.267, 10.27], [9.612, 7.793, 6.681], [8.996, 4.578, 7.557], [4.389, 8.449, 6.469], [5.712, 3.369, 7.769], [2.879, 7.139, 10.428], [4.473, 0.107, 22.449], [0.602, 3.592, 17.822], [5.946, 0.108, 21.064], [2.937, 0.145, 18.692], [3.181, 8.865, 22.821], [8.466, 7.106, 20.869], [5.092, 6.753, 14.958], [4.136, 10.403, 16.052], [10.079, 10.172, 16.972], [8.469, 3.607, 20.871], [3.085, 8.431, 14.558], [4.474, 3.608, 22.451], [7.058, 5.36, 21.355], [1.802, 8.92, 19.208], [7.116, 0.478, 15.246], [5.941, 7.109, 21.062], [0.374, 1.857, 22.872], [0.374, 8.859, 22.874], [2.368, 10.385, 15.157], [7.186, 5.364, 19.266], [8.056, 7.134, 18.648], [4.85, 9.894, 18.539], [9.038, 0.791, 18.26], [3.22, 0.109, 20.863], [5.621, 8.856, 22.877], [3.166, 7.49, 17.484], [9.726, 3.607, 22.452], [7.357, 8.903, 19.286], [1.807, 5.362, 21.35], [3.913, 1.933, 18.042], [0.254, 3.93, 14.927], [6.308, 1.521, 16.846], [1.811, 1.86, 21.348], [0.69, 7.111, 21.059], [8.179, 5.567, 15.584], [7.061, 1.858, 21.357], [4.601, 4.523, 18.762], [6.831, 2.006, 19.287], [4.424, 2.278, 16.136], [1.111, 7.179, 18.21], [5.946, 3.609, 21.064], [8.409, 3.66, 17.558], [1.81, 8.86, 21.347], [0.695, 0.11, 21.058], [0.372, 5.359, 22.874], [5.619, 5.359, 22.877], [6.085, 7.103, 17.781], [6.464, 3.737, 18.25], [9.723, 7.108, 22.451], [8.472, 0.102, 20.871], [1.989, 5.547, 19.173], [9.801, 8.428, 17.848], [9.773, 6.022, 18.298], [6.754, 0.162, 18.446], [3.218, 3.61, 20.867], [9.728, 0.106, 22.45], [8.432, 5.36, 22.825], [8.434, 1.86, 22.826], [9.842, 4.796, 16.596], [3.178, 5.364, 22.821], [5.892, 3.963, 16.305], [1.794, 1.799, 19.312], [7.059, 8.858, 21.354], [3.214, 7.118, 20.865], [0.693, 3.61, 21.059], [3.182, 1.861, 22.82], [4.47, 7.11, 22.45], [5.622, 1.858, 22.877], [2.628, 3.588, 18.552], [2.593, 1.894, 14.991], [8.432, 8.858, 22.827], [6.461, 5.202, 14.773], [4.43, 3.916, 14.23], [1.004, 6.363, 11.115], [4.334, 6.535, 18.948], [8.18, 8.156, 11.853], [10.486, 1.817, 14.008], [1.064, 7.461, 14.602], [1.541, 0.218, 17.1], [8.04, 3.892, 11.758], [2.294, 4.163, 14.834], [7.254, 10.054, 13.473], [6.787, 3.408, 13.379], [0.813, 6.364, 16.293], [9.05, 0.8, 15.471], [0.534, 9.309, 15.312], [7.004, 9.54, 16.579], [4.946, 8.524, 16.734], [9.614, 2.669, 18.967], [3.14, 3.907, 16.646], [7.757, 10.539, 10.892]]}, "run_times": ["melt and quench of 2 cells with the learned potential PET-MAD, 64 runs (163 atoms): 2,152 to 5,158 s each on 4 vCPUs (AMD EPYC, Intel Xeon).", "r²SCAN relaxation, 127 runs (163 atoms): 127 to 1,056 s each on 16 vCPUs (AMD EPYC, Intel Xeon).", "HSE06 single point, 4 runs (163 atoms): 449 to 488 s each on 16 vCPUs (AMD EPYC)."]}